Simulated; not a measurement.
{"formula": "Ba2VSi2O8", "space_group": "P4bm", "property": "orbital make-up of the electronic states", "method": {"name": "r²SCAN+U (U = 1 eV on V), with Löwdin's projections of the states", "program": "our DFT code", "known_error": "In our tests on eleven compounds of Cr to Ni, VASP's U, which acts on other orbitals than our DFT code's, gave the d states 1 to 9 points more of the valence edge, in one made the lowest empty state another band's, and moved the d states' centre up by up to 0.4 eV and the anion's p down by up to 0.6 in the five where those were compared, while another choice of orbitals often changes a share by 10 to 60% of itself."}, "notes": ["Our DFT code projects the states on free atoms' orbitals, made orthogonal by Löwdin's method, and our own script averages over energy, so counts and shares are approximate.", "A shell's centre is the mean energy of the middle 80% of its filled states, over all its element's atoms, and its marks are the means around their 10% and 90% points. Its count includes its share of the bonds, so a formally empty shell has one too.", "What a shell has below the lowest energy that is counted, as in the 2s bands of N, O and F, is left out, so its count can be short.", "Energies are from the valence-band top, and states are counted down to −12 eV, or −17 for Ba 5p. A shell may have gaps between its marks, so its centre is a mean and needn't be a level. Weight in a distant band can pull a mark far out, and the centre too.", "The U lowers the filled states of the shell that it acts on and raises the empty ones, so these figures depend on its size.", "The shares of the highest filled and the lowest empty state are means over any states that are degenerate with them. Those within 0.3 eV can differ, since a flatter band nearby can outweigh that state.", "The rest of the states lies in shells that aren't named, such as most elements' outer s, or in no orbital, as between the atoms. Most metals' empty p shells aren't projected on, so their neighbours' counts and shares take in part of that weight.", "The empty d shell of Ba is projected on for the shares, and not for the counts.", "The d shell of Ba is wide enough to take in part of the neighbours' states, so its weight in the filled states can be too high.", "These states are calculated without spin–orbit coupling, which would split Ba 5p.", "The remaining notes are on the crystal's structure and ground state.", "r²SCAN+U can choose the wrong magnetic order, or give one to a crystal that really has none.", "A U can give moments to a compound with one d electron that really has none, as it does the metal SrVO₃, and VO₂, whose ions really pair."], "caution": "The crystal's structure or ground state is in some doubt; see the notes after the results.", "values": {"filled_shells": {"Ba 5p": {"electrons_per_atom": 5.9, "centre_eV": -11.8, "lower_mark_eV": -12.0, "upper_mark_eV": -10.9}, "V 3d": {"electrons_per_atom": 3.0, "centre_eV": -3.57, "lower_mark_eV": -6.0, "upper_mark_eV": -0.1}, "Si 3p": {"electrons_per_atom": 0.9, "centre_eV": -5.45, "lower_mark_eV": -8.1, "upper_mark_eV": -3.1}, "O 2p": {"electrons_per_atom": 5.1, "centre_eV": -3.88, "lower_mark_eV": -6.7, "upper_mark_eV": -2.1}}, "shares_within_0.3_eV_of_the_valence_band_top_percent": {"V 3d": 73, "O 2p": 23, "Ba 5d": 2, "Si 3p": 1, "the rest": 2}, "shares_within_0.3_eV_of_the_conduction_band_bottom_percent": {"V 3d": 71, "O 2p": 22, "Ba 5d": 2, "the rest": 5}, "shares_of_the_highest_filled_state_percent": {"V 3d": 70, "O 2p": 26, "Ba 5d": 1, "Si 3p": 1, "the rest": 2}, "shares_of_the_lowest_empty_state_percent": {"V 3d": 71, "O 2p": 21, "Ba 5d": 2, "the rest": 5}}, "structure": {"cell": {"a": 8.506, "c": 5.229}, "sites": [["Ba", "4c", 0.1717, 0.6717, 0], ["V", "2a", 0, 0, 0.461], ["Si", "4c", 0.3704, 0.8704, 0.4778], ["O", "2a", 0, 0, 0.7722], ["O", "2b", 0.5, 0, 0.3656], ["O", "4c", 0.3714, 0.8714, 0.7826], ["O", "8d", 0.0775, 0.2055, 0.3456]], "relaxed_in": "r²SCAN+U (U = 1 eV on V)", "starting_structure": "a measured one from the Crystallography Open Database"}, "ground_state": {"method": "r²SCAN+U", "program": "our DFT code", "energy_above_hull_meV_per_atom": 0, "magnetic_order": "antiferromagnetic", "kind_of_order_is_decided_in_this_method": false}, "notes_on_the_results": {"notes": ["The highest energy at which Ba 5p holds most of the states is −11.57 eV, and the next band begins 2.30 eV above that.", "The remaining notes are on the crystal's structure and ground state.", "The magnetic order is undecided, since the lowest states are too close to rank with confidence.", "The gap depends on the order: in r²SCAN+U and on the same k-points, another state, with a net moment of 1.0 μB per formula unit, has a gap that is 0.10 eV narrower.", "The electrons with a U may settle in several states, and this is the lowest that a search found in this cell."]}, "run_times": {"this_property": ["Our DFT code, r²SCAN+U single point with density of states, 2 runs (26 atoms, 45 k-points, 539-point k-mesh for the density of states, spin-polarised): 90 s to 2.1 min each on 16 vCPUs.", "Of these, the runs added for the analysis of the shells (methods run: r²SCAN+U) used 24 vCPU-minutes.", "Of these, the runs added for the analysis of the band edges (methods run: r²SCAN+U) used 34 vCPU-minutes.", "A calculation may also rest on runs that weren't added for it."]}}